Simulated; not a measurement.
{"title": "Electromigration barriers: the Al vacancy on Zr3Al(100)", "crystal": {"formula": "Zr3Al", "structure": "L12", "space group": "Pm-3m (221)", "r²SCAN conventional cell's edges in Å, and its angles": [4.377, 4.377, 4.377, 90.0, 90.0, 90.0]}, "face": "A bare cut whose top atoms have shifted to the lowest form that was found within its own cell, 0.04 J/m² under the relaxed ideal cut in r²SCAN. The learned potentials PET-MAD and PET-OMat proposed such forms, and DFT relaxed their lowest few. Such a form can have a whole layer shifted, or two atoms exchanged. There was no search for a wider reconstruction or for segregation. It has Al and Zr outermost. The face was chosen before that search, among relaxed ideal cuts. Of this plane's 2 cuts this was the lowest in r²SCAN, at the exact composition. Of the 5 densest lattice planes that were compared, this had the lowest r²SCAN surface energy, as the mean of a cut's two sides. Those cuts are all between whole layers. A face with only part of its top layer wasn't among them, and can be lower.", "method": "Plane-wave PAW DFT, in a periodic slab of 80 atoms, 8.9 Å thick, with its lowest layers held, about 15 Å of vacuum and a dipole correction, at the perfect crystal's lattice at 0 K, with no spin–orbit coupling or zero-point energy. The learned potential PET-MAD proposed the starting structures, and gives none of the values. Structures and vibrations are r²SCAN's, without spin, with 0.25 eV of Gaussian smearing and k-points about 0.25 Å⁻¹ apart. Energies are single points on an interpolated mesh that is twice as fine, extrapolated from 0.15 eV of smearing to none, each with a search for lower electronic and magnetic states at 0.25 Å⁻¹. PBEsol and RPBE take those structures, scaled to their own volumes of the crystal. The smooth cutoff's middle is 360 eV in r²SCAN and 360 eV in the others. The vibrations of the saddle of hop 2 were run separately, in 4 minutes on an H100, and aren't among its listed runs.", "lab_check": "This method missed its lab check. The main method differed from 11 measured barriers of a metal's own adatom, on faces of Al, Cu, Ir, Rh and W, by 22% on average (9 too high), and gave no value for 1 more. Our limit for passing is 20%. Vacancies, formation energies and compounds' faces are unchecked.", "our_tests": "In r²SCAN, on pure metals, larger slabs moved 47 defects' easiest barriers on average by 5% of their mean size (0.29 eV at most, and 8 by over 10%), their formation energies by 10% (0.22 eV, and 22), and 39 activation energies by 4% (0.28 eV, and 7). Denser k-points moved barriers and activation energies by under 1% on average, and δD's prefactor by up to twofold. Compounds' faces weren't tested so. A search can miss a lower form or route. ", "about": "As this defect travels it carries 1 Al atom the other way. A migration barrier is the highest saddle of the lowest route found on which the defect advances without end, over the lowest form that has the same atoms, which needn't lie on that route. How much it carries depends on its number too, so the activation energy adds its formation energy, with atoms taken from or given to the bulk. That is an effective energy at 300 °C, with the chemical potentials that the bulk's single defects set at the exact composition. δD is its number per area in equilibrium, with its vibrations' entropy, times its diffusion coefficient and an atom's volume, on a terrace with no steps or thermal expansion. Neither δD nor the activation energy is given where it forms for under 0.15 eV in this slab, since a face with so cheap a defect wouldn't stay in this form. Rates are from classical harmonic transition-state theory, with the forms in equilibrium with each other, and are poor for barriers under about 0.15 eV. All methods use r²SCAN's vibrations of all the free atoms, in which any mode under 0.7 THz counts as that, but for a saddle's unstable one. Diffusion is that of a walk on the listed hops. A hop with no prefactor of its own takes that of r²SCAN's limiting one, and a form with no vibrations of its own takes the entropy of r²SCAN's lowest. The walk's count of parallel paths can be threefold off. The temperatures stand for a working chip, an accelerated test and the hottest step in making its wiring, at zero pressure. The current's force isn't calculated here. Lengths are in Å, volumes in Å³, charges in e and moments in μB. Bader charges are rough, and are left out where the program found their basins unstable.", "search": {"about": "The potential tried hops of near atoms of either element into an empty site, and of two in a chain where one alone fell back. The defect had to stay within about 5 Å across, with at most three further misplaced atoms or empty sites, and no deeper than 1.6 Å. It sought no saddle over 7 eV. r²SCAN screened the likely hops by single points, and refined the lowest routes by climbing-image elastic bands.", "on the potential": {"forms": 4, "elastic bands": 10}, "in r²SCAN": {"single points": 7, "relaxations": 4, "elastic bands": 3}}, "supercell": [[8.7549, -8.7549, 0.0], [8.7549, 8.7549, 0.0], [0.0, 0.0, 24.0]], "top layers of the clean face, in r²SCAN": {"Al": {}, "Zr": {}}, "forms, with energies over each method's lowest": [{"form": 1, "energy, eV": {"r²SCAN": 0.0, "PBEsol": 0.0, "RPBE": 0.0}, "in r²SCAN": {"parts": [{"part": "Al vacancy", "site's depth under the top": 0.2, "neighbours": {"Zr": "4 at 2.96, 4 at 3.26"}, "neighbours in the perfect cell": {"Zr": "4 at 2.97, 4 at 3.10"}}], "structure": {"elements, in order": "Al8Zr24Al15Zr32", "positions": [[0.0, 0.0, 6.5], [4.3774, -4.3774, 6.5], [4.3774, 0.0, 6.5], [4.3774, 4.3774, 6.5], [8.7549, -4.3774, 6.5], [8.7549, 0.0, 6.5], [8.7549, 4.3774, 6.5], [13.1323, 0.0, 6.5], [2.1887, 2.1887, 6.5], [2.1887, 0.0, 8.6887], [8.7549, -6.5662, 8.6887], [6.5662, -2.1887, 6.5], [6.5662, -4.3774, 8.6887], [4.3774, -2.1887, 8.6887], [6.5662, 2.1887, 6.5], [6.5662, 0.0, 8.6887], [4.3774, 2.1887, 8.6887], [6.5662, 6.5662, 6.5], [6.5662, 4.3774, 8.6887], [13.1323, -2.1887, 8.6887], [10.9436, -2.1887, 6.5], [10.9436, -4.3774, 8.6887], [8.7549, -2.1887, 8.6887], [10.9436, 2.1887, 6.5], [10.9436, 0.0, 8.6887], [8.7549, 2.1887, 8.6887], [2.1887, -2.1887, 6.5], [10.9436, 4.3774, 8.6887], [8.7549, 6.5662, 8.6887], [6.5662, -6.5662, 6.5], [15.321, 0.0, 8.6887], [13.1323, 2.1887, 8.6887], [0.0094, -0.0095, 10.9235], [4.3681, -4.3681, 10.9236], [6.5662, -6.5661, 15.1449], [4.3681, -0.0094, 10.9235], [6.5273, -2.1886, 15.1573], [4.3747, 4.3802, 10.9073], [6.5662, 2.1887, 15.1448], [8.7577, -4.3747, 10.9074], [2.1889, 2.1497, 15.1573], [8.7577, -0.0028, 10.9073], [10.9436, -2.1888, 15.1559], [8.7643, 4.3869, 10.9235], [10.9435, 2.2276, 15.1575], [13.1295, -0.0028, 10.9074], [6.605, 6.5661, 15.1576], [2.1886, 2.17, 10.9128], [2.1887, -0.0081, 13.1656], [8.756, -6.566, 13.1215], [4.4921, 0.1145, 15.3344], [6.5474, -2.1888, 10.9128], [6.5665, -4.3763, 13.1214], [4.3696, -2.1887, 13.1654], [8.7296, -4.4029, 15.3383], [6.5663, 2.1888, 10.8936], [6.5666, -0.0012, 13.1212], [4.3763, 2.1889, 13.1212], [8.7294, 0.0252, 15.3383], [6.5847, 6.5662, 10.9128], [6.5659, 4.3786, 13.1215], [13.1349, -2.1888, 13.1612], [8.6405, 4.263, 15.3346], [10.9437, -2.1887, 10.9156], [10.9436, -4.3801, 13.1609], [8.7524, -2.1888, 13.161], [4.4027, 4.3517, 15.3382], [10.9435, 2.2075, 10.9128], [10.9436, 0.0025, 13.1612], [8.7561, 2.1885, 13.1214], [13.1577, 0.0255, 15.3383], [2.1888, -2.1887, 10.9112], [10.9436, 4.3855, 13.1655], [8.7627, 6.5663, 13.1654], [4.492, -4.4919, 15.3345], [6.5662, -6.5661, 10.8936], [15.3207, -0.0012, 13.1214], [13.1311, 2.1886, 13.1214], [-0.1146, 0.1143, 15.3346]]}}}, {"form": 2, "energy, eV": {"r²SCAN": 0.59, "PBEsol": 0.49, "RPBE": 0.51}, "in r²SCAN": {"parts": [{"part": "Zr vacancy", "site's depth under the top": 0.0}, {"part": "Zr on Al's site", "site's depth under the top": 0.2, "moment": 0.17}], "the parts' distances from each other, from an antisite's lattice site": [3.1]}}, {"form": 3, "energy, eV": {"PBEsol": 0.9, "RPBE": 0.92}, "in r²SCAN": {"parts": [{"part": "Al vacancy", "site's depth under the top": 0.2}, {"part": "Al on Zr's site", "site's depth under the top": 0.0}, {"part": "Zr on Al's site", "site's depth under the top": 0.2}], "the parts' distances from each other, from an antisite's lattice site": [3.1, 4.38, 3.1]}}, {"form": 4, "energy, eV": {"r²SCAN": 1.36, "PBEsol": 1.16, "RPBE": 1.2}, "in r²SCAN": {"parts": [{"part": "Zr vacancy", "site's depth under the top": 0.0}, {"part": "Al on Zr's site", "site's depth under the top": 0.0}, {"part": "Zr on Al's site", "site's depth under the top": 0.2, "moment": 0.4}, {"part": "Zr on Al's site", "site's depth under the top": 0.2, "moment": 0.4}], "the parts' distances from each other, from an antisite's lattice site": [4.38, 3.1, 3.1, 3.1, 3.1, 4.38]}}], "hops, with energies likewise": [{"hop": 1, "from form": 2, "to form": 1, "moves": ["Zr goes 2.98 Å, from Al's site to Zr's site"], "saddle, eV": {"r²SCAN": 0.85, "PBEsol": 0.93, "RPBE": 0.89}}, {"hop": 2, "from form": 3, "to form": 2, "moves": ["Al goes 3.27 Å, from Zr's site to Al's site"], "saddle, eV": {"r²SCAN": 1.65, "PBEsol": 1.45, "RPBE": 1.46}, "r²SCAN Vineyard prefactor from form 1, THz": 190.0}, {"hop": 3, "from form": 3, "to form": 4, "moves": ["Zr goes 3.22 Å, from Zr's site to Al's site"], "saddle, eV": {"r²SCAN": 1.77, "PBEsol": 1.64, "RPBE": 1.68}, "r²SCAN Vineyard prefactor from form 1, THz": 420.0}], "directions": {"in any direction": {"the hops in one period of r²SCAN's route, each in some orientation and sense": [3, 3, 2, 1, 1, 2], "limiting hop": {"r²SCAN": 3, "PBEsol": 3, "RPBE": 3}, "migration barrier, eV": {"r²SCAN": 1.77, "PBEsol": 1.64, "RPBE": 1.68, "spread": "0.13 eV, or 8% of their mean size"}, "activation energy, with its formation, eV": {"r²SCAN": 2.79, "PBEsol": 2.67, "RPBE": 2.65, "spread": "0.13 eV, or 5% of their mean size"}, "rates": {"r²SCAN unstable mode, i THz": 1.5, "r²SCAN Vineyard prefactor from form 1, in the fixed cell, THz": 420.0, "log10 of the passages over one such saddle each way, per second, over the number of defects in the lowest form": {"100 °C": {"r²SCAN": -9.3, "PBEsol": -7.5, "RPBE": -8.1, "spread": 1.8}, "300 °C": {"r²SCAN": -0.9, "PBEsol": 0.2, "RPBE": -0.2, "spread": 1.1}, "400 °C": {"r²SCAN": 1.4, "PBEsol": 2.3, "RPBE": 2.0, "spread": 0.9}}}, "log10 of the defect's own diffusion coefficient at 300 °C, in cm²/s": {"r²SCAN": -15.7, "PBEsol": -14.5, "RPBE": -14.9}, "log10 of δD, in cm³/s": {"100 °C": {"r²SCAN": -46.3, "PBEsol": -44.6, "RPBE": -44.4, "spread": 1.9}, "300 °C": {"r²SCAN": -33.2, "PBEsol": -32.1, "RPBE": -31.9, "spread": 1.3}, "400 °C": {"r²SCAN": -29.6, "PBEsol": -28.6, "RPBE": -28.5, "spread": 1.1}}, "limiting saddle, in r²SCAN": {"moving atoms": [{"element": "Zr", "off the straight line": 0.09, "neighbours": {"Zr": "1 at 2.81, 1 at 2.87, 1 at 3.36, 1 at 3.56", "Al": "1 at 3.17, 1 at 3.50"}, "moment": 0.86}], "structure": {"elements, in order": "Al8Zr24Al15Zr32", "positions": [[0.0, 0.0, 6.5], [4.3774, -4.3774, 6.5], [4.3774, 0.0, 6.5], [4.3774, 4.3774, 6.5], [8.7549, -4.3774, 6.5], [8.7549, 0.0, 6.5], [8.7549, 4.3774, 6.5], [13.1323, 0.0, 6.5], [2.1887, 2.1887, 6.5], [2.1887, 0.0, 8.6887], [8.7549, -6.5662, 8.6887], [6.5662, -2.1887, 6.5], [6.5662, -4.3774, 8.6887], [4.3774, -2.1887, 8.6887], [6.5662, 2.1887, 6.5], [6.5662, 0.0, 8.6887], [4.3774, 2.1887, 8.6887], [6.5662, 6.5662, 6.5], [6.5662, 4.3774, 8.6887], [13.1323, -2.1887, 8.6887], [10.9436, -2.1887, 6.5], [10.9436, -4.3774, 8.6887], [8.7549, -2.1887, 8.6887], [10.9436, 2.1887, 6.5], [10.9436, 0.0, 8.6887], [8.7549, 2.1887, 8.6887], [2.1887, -2.1887, 6.5], [10.9436, 4.3774, 8.6887], [8.7549, 6.5662, 8.6887], [6.5662, -6.5662, 6.5], [15.321, 0.0, 8.6887], [13.1323, 2.1887, 8.6887], [-0.0145, -0.0148, 10.9235], [4.375, -4.3792, 10.901], [6.5493, -6.4207, 15.1705], [4.3813, -0.003, 10.8896], [4.4753, -0.1017, 15.1257], [4.3678, 4.3731, 10.9065], [6.4933, 2.1046, 15.1141], [8.7894, -4.3738, 10.8883], [2.2305, 2.1099, 15.1439], [8.7676, 0.0002, 10.9262], [10.9032, -2.1951, 15.1831], [8.7469, 4.3768, 10.9369], [10.9051, 2.2294, 15.1549], [13.1275, 0.0231, 10.9277], [6.5583, 6.5792, 15.1807], [2.1925, 2.1801, 10.8982], [2.1704, -0.0098, 13.1415], [8.7854, -6.6055, 13.1531], [2.3291, -2.1596, 15.2993], [6.6113, -2.1778, 10.8742], [6.6901, -4.3877, 13.0199], [4.3515, -2.177, 13.0171], [8.8214, -4.5096, 15.3566], [6.568, 2.1704, 10.9151], [6.5979, -0.0599, 13.0907], [4.3694, 2.1604, 13.0842], [8.8595, 0.0748, 15.3703], [6.5567, 6.5696, 10.9185], [6.5113, 4.3619, 13.1566], [13.1101, -2.1907, 13.1589], [8.5837, 4.298, 15.3713], [10.9321, -2.1767, 10.9244], [10.9413, -4.4034, 13.1553], [8.7525, -2.1718, 13.1641], [4.3738, 4.436, 15.3586], [10.9402, 2.2076, 10.9317], [10.9723, 0.0362, 13.167], [8.7193, 2.1685, 13.1573], [13.1247, -0.049, 15.371], [2.155, -2.2031, 10.938], [10.9207, 4.383, 13.1751], [8.7344, 6.5485, 13.1729], [5.4225, -3.4596, 15.3488], [6.5565, -6.5638, 10.9194], [15.2643, 0.0347, 13.1744], [13.142, 2.2757, 13.1795], [-0.1135, 0.0595, 15.3669]]}}}}, "for reference, copper's vacancy on (111), calculated alike": {"migration barrier, eV": {"r²SCAN": 0.74, "PBEsol": 0.75, "RPBE": 0.63}, "activation energy, with its formation, eV": {"r²SCAN": 1.61, "PBEsol": 1.68, "RPBE": 1.35}}, "doubts": ["Some of these results are doubtful; see the notes after them."], "notes_on_the_results": {"doubts": ["The search found other magnetic states, lower by up to 0.22 eV in r²SCAN and 0.04 eV in RPBE. Their energies are used, but their structures weren't relaxed again. r²SCAN tends to overstate metals' magnetism."]}, "run_times": ["r²SCAN relaxation of the crystal, and its stresses in each functional, in the DFT code (4 atoms): 29 s on 16 vCPUs (AMD EPYC).", "r²SCAN relaxation of the clean face in the DFT code (10 atoms): 7 s on 16 vCPUs (Intel Xeon 6975P-C).", "r²SCAN relaxation (80 atoms): 14 s on 16 vCPUs (Intel Xeon 6975P-C).", "r²SCAN single point, with a search for lower electronic states, in the DFT code (80 atoms): 2,915 s on 16 vCPUs (Intel Xeon 6975P-C).", "PBEsol single point, with a search for lower electronic states, in the DFT code (80 atoms): 245 s on 16 vCPUs (Intel Xeon 6975P-C).", "RPBE single point, with a search for lower electronic states, in the DFT code, 8 runs (79 to 80 atoms): 18 to 29 s each on one H100.", "r²SCAN vibrations in the DFT code, 2 runs (79 to 80 atoms): 19 to 46 s each on one H100.", "search for forms and paths on a learned potential (79 atoms): 145 s on 16 vCPUs (AMD EPYC).", "r²SCAN single points on proposed structures in the DFT code, 2 runs (79 atoms): 9 to 17 s each on one H100.", "r²SCAN relaxation, 4 runs (79 atoms): 9 to 12 s each on one H100.", "r²SCAN climbing-image elastic band in the DFT code, 3 runs (79 atoms): 23 to 25 s each on one H100.", "r²SCAN single point, with a search for lower electronic states, in the DFT code, 7 runs (79 atoms): 67 to 112 s each on one H100.", "PBEsol single point, with a search for lower electronic states, in the DFT code, 7 runs (79 atoms): 17 to 38 s each on one H100.", "r²SCAN vibrations, for some of the atoms, in the DFT code, 3 runs (79 atoms): 82 to 92 s each on one H100."]}